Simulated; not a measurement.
{"formula": "LaRh2GaSi", "space_group": "P4/nmm", "property": "band gap", "method": {"name": "HSE06, without phonons or spin–orbit coupling", "program": "dft", "known_error": "In our tests HSE06 closed several narrow gaps, of up to 0.3 eV, and an optical one of 0.75 eV. A zero can also be false where the real crystal has a lower symmetry."}, "values": {"band_gap_eV": 0.0}, "structure": {"origin_choice": 2, "cell": {"a": 4.18, "c": 10.332}, "sites": [["La", "2c", 0.25, 0.25, 0.2505], ["Rh", "2a", 0.75, 0.25, 0], ["Rh", "2c", 0.25, 0.25, 0.6441], ["Ga", "2b", 0.75, 0.25, 0.5], ["Si", "2c", 0.25, 0.25, 0.8806]], "relaxed_in": "r²SCAN", "starting_structure": "a calculated one from the Open Quantum Materials Database"}, "ground_state": {"method": "r²SCAN", "program": "dft", "energy_above_hull_meV_per_atom": 13, "band_gap_eV": 0.0, "magnetic_order": "none"}, "notes_on_the_results": {"notes": ["The remaining notes are on the crystal's structure and ground state.", "The crystal lies 13 meV per atom above another structure of this formula, one from OQMD in space group I4mm."]}, "run_times": {"this_property": ["HSE06 single point with band energies (10 atoms, 147 k-points, bands at 8 k-points): 35 s on 16 vCPUs (AMD EPYC)."]}}